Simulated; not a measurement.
{"formula": "NpPd2Si2", "space_group": "I4/mmm", "property": "relaxed structure and formation energy", "method": {"name": "r²SCAN", "program": "dft", "known_error": "On compounds of Pa to Cm in our tests, with or without rVV10, it missed over 50 measured formation enthalpies by 0.07 to 0.08 eV per atom and 147 volumes by 2.2% on average."}, "notes": ["A learned potential took the relaxation's first steps, and DFT finished it. No distortion of lower symmetry was looked for, except any that an order of spins or orbitals brings, so the crystal may be unstable against one.", "The values with spin–orbit coupling rest on a further run, with no atom moved and the spins started along c. All the others leave it out. With Pa to Cm we haven't tested the coupling's effect on the formation energy, which can differ much between functionals.", "The hull is built from a list of measured and predicted phases of these elements, in the same method. Most of those were relaxed by a learned potential and then loosely by DFT, which in a few left the potential's cell as it was.", "In our tests the cohesive energies of 22 transition metals missed by 0.4 eV per atom on average, and a compound carries its elements' errors in proportion.", "In our tests the cohesive energies of Th to Cm missed by up to 1 eV per atom.", "The states at the Fermi level are averaged over about 0.1 eV.", "A partly filled 5f shell has several states in r²SCAN, and a calculation can end in one that is up to 0.1 eV per atom above the lowest, with another gap and another ranking of the magnetic orders. In our tests, r²SCAN's volumes for metals with moments on uranium, plutonium or americium ran from 6% too small to 15% too large.", "The moments on neptunium are the spins alone, without the orbital moment, which opposes the spin and is usually as large or larger. The real moments on neptunium, and their order, may be quite different, and in many such metals they vanish.", "Neptunium has no stable isotope, so this crystal is radioactive.", "DFT can miss strong correlation in the 5f bands of neptunium, so the real states at the Fermi level may be quite different.", "r²SCAN can give a metal moments that are too large, or that the real one lacks, and can choose the wrong order."], "caution": "Some of these results are doubtful; see the notes after them.", "structure": {"cell": {"a": 4.161, "c": 10.06}, "sites": [["Np", "2a", 0, 0, 0], ["Pd", "4d", 0, 0.5, 0.25], ["Si", "4e", 0, 0, 0.3836]], "relaxed_in": "r²SCAN", "before_relaxation": {"source": "a calculated one from the Materials Project", "space_group": "I4/mmm", "cell": {"a": 4.11, "c": 10.23}, "sites": [["Np", "2a", 0, 0, 0], ["Pd", "4d", 0, 0.5, 0.25], ["Si", "4e", 0, 0, 0.3855]]}}, "values": {"formation_energy_eV_per_atom": -0.84, "energy_above_hull_meV_per_atom": 0, "cohesive_energy_eV_per_atom": 5.22, "band_gap_eV": 0.0, "states_at_fermi_level_per_eV_per_atom": 0.56, "unenhanced_sommerfeld_coefficient_mJ_per_K2_per_mol_of_atoms": 1.31, "density_g_per_cm3": 9.65, "volume_Å3_per_atom": 17.41, "magnetic_order": "antiferromagnetic", "kind_of_order_is_decided_in_this_method": true, "net_moment_μB_per_formula_unit": 0.0, "formation_energy_with_spin_orbit_eV_per_atom": -0.813, "band_gap_with_spin_orbit_eV": 0.0, "states_at_fermi_level_with_spin_orbit_per_eV_per_atom": 0.58, "dimensions_of_bonding": 3, "is_polar": false, "nearest_neighbours_Å": {"Si–Si": 2.34, "Pd–Si": 2.48, "Np–Si": 3.17}, "neighbours": {"Np": "8 Si at 3.17 Å and 8 Pd at 3.26 Å", "Pd": "4 Si at 2.48 Å, 4 Pd at 2.94 Å and 4 Np at 3.26 Å", "Si": "1 Si at 2.34 Å, 4 Pd at 2.48 Å and 4 Np at 3.17 Å"}, "lowest_mixture_of_other_formulas": [{"formula": "NpPdSi2", "space_group": "Pnma", "share_of_atoms": 0.659, "formation_energy_eV_per_atom": -0.792, "structure_is_from": "OQMD"}, {"formula": "Np3Pd20Si6", "space_group": "Fm-3m", "share_of_atoms": 0.341, "formation_energy_eV_per_atom": -0.738, "structure_is_by_analogy": true}], "energy_above_that_mixture_meV_per_atom": -67}, "notes_on_the_results": {"notes": ["The formation energy is relative to α-Np, fcc Pd (ferromagnetic in r²SCAN, unlike the real metal; the moments lower it by about 10 meV per atom) and diamond Si.", "Learned potentials relaxed some other structures of this formula and put them higher, and DFT didn't calculate them, so one may still be lower. The nearest is in space group P4/nmm, and is estimated to lie about 55 meV per atom higher.", "The relaxed crystal is itself among the listed phases, one from the Materials Project, and the Materials Project or the COD lists a sample in its space group.", "In its magnetic order, a distortion strains the crystal by up to 0.7%, which is averaged out in the structure that is given."]}, "run_times": {"relaxation_and_ground_state": ["r²SCAN single point, 6 runs (spin-polarised): from 11 s (5 atoms, 128 k-points) to 35 s (10 atoms, 256 k-points, light settings) on 4 vCPUs (AMD EPYC), summing to 2.1 min.", "r²SCAN single point, 4 runs (10 atoms, spin-polarised): from 25 s (288 k-points, light settings) to 4.1 min (525 k-points) on 16 vCPUs (AMD EPYC), summing to 6.1 min.", "r²SCAN relaxation (5 atoms, 512 k-points, spin-polarised, 6 steps): 74 s on 4 vCPUs (AMD EPYC).", "r²SCAN relaxation, 2 runs (10 atoms, 240 k-points, spin-polarised, 8 steps): 3.4 to 10 min each on 16 vCPUs (AMD EPYC).", "r²SCAN relaxation, with its SCF unconverged (10 atoms, 240 k-points, spin-polarised): 86 s on 16 vCPUs (AMD EPYC).", "r²SCAN single point with band energies (10 atoms, 525 k-points, bands at 386 k-points, spin-polarised): 6.2 min on 16 vCPUs (AMD EPYC).", "r²SCAN single point with density of states (10 atoms, 108 k-points, 864-point k-mesh for the density of states, spin-polarised): 2.2 min on 16 vCPUs (AMD EPYC).", "r²SCAN+SOC single point with density of states (10 atoms, 108 k-points, 864-point k-mesh for the density of states): 5.9 min on 16 vCPUs (AMD EPYC).", "Together these used 9.7 vCPU-hours."]}}